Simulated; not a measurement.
{"formula": "C9H10F6O5", "space_group": "P2_1", "property": "Bader charges", "method": {"name": "r²SCAN+rVV10, with Bader's analysis of the density", "program": "our DFT code", "known_error": "In our tests on over 100 crystals, our DFT code's and VASP's mean charges of an element differed by 0.01 e in the median, and by about 0.3 e at most, in perchlorates, where our DFT code's match a calculation with all the electrons."}, "notes": ["Sites are numbered by element in the order of the structure's list, and are given only where an element's atoms differ by 0.05 e or more.", "A Bader charge is not an oxidation state: in a salt it's usually smaller, and in an alloy it also counts how the atoms share the space.", "Our own script averages the atoms' charges, and gives any maximum of the density on a bond between two like atoms of a non-metal or metalloid to those atoms.", "The remaining notes are on the crystal's structure and ground state.", "In a crystal of molecules, the gap in r²SCAN+rVV10 was typically 35 to 45% narrower than by G₀W₀ in our tests."], "structure": {"cell": {"a": 9.43, "b": 6.397, "c": 9.962, "beta": 106.08}, "sites": [["C", "2a", 0.0129, 0, 0.1942], ["C", "2a", 0.0577, 0.2923, 0.7881], ["C", "2a", 0.0832, 0.6403, 0.9145], ["C", "2a", 0.1647, 0.8654, 0.5062], ["C", "2a", 0.1891, 0.031, 0.4047], ["C", "2a", 0.2616, 0.9459, 0.2941], ["C", "2a", 0.3702, 0.2806, 0.2176], ["C", "2a", 0.4034, 0.0659, 0.292], ["C", "2a", 0.4944, 0.9314, 0.2147], ["H", "2a", 0.0197, 0.6897, 0.2842], ["H", "2a", 0.0267, 0.7876, 0.9183], ["H", "2a", 0.0288, 0.7923, 0.6087], ["H", "2a", 0.0936, 0.2133, 0.8887], ["H", "2a", 0.1093, 0.5665, 1.0169], ["H", "2a", 0.1532, 0.3182, 0.7487], ["H", "2a", 0.1866, 0.6706, 0.8895], ["H", "2a", 0.2542, 0.1562, 0.4672], ["H", "2a", 0.2925, 0.7818, 0.3165], ["H", "2a", 0.4199, 0.6501, 0.5594], ["O", "2a", 0.0535, 0.1148, 0.3237], ["O", "2a", 0.0489, 0.9086, 0.5498], ["O", "2a", 0.1515, 0.9688, 0.1654], ["O", "2a", 0.2443, 0.7145, 0.5444], ["O", "2a", 0.4802, 0.0947, 0.4309], ["F", "2a", 0.2654, 0.3847, 0.2591], ["F", "2a", 0.3249, 0.2648, 0.0782], ["F", "2a", 0.4076, 0.8288, 0.1052], ["F", "2a", 0.4107, 0.5468, 0.8329], ["F", "2a", 0.4259, 0.29, 0.6971], ["F", "2a", 0.4911, 0.4002, 0.2505]], "relaxed_in": "r²SCAN+rVV10", "starting_structure": "a measured one from the Crystallography Open Database"}, "values": {"mean_charges_e": {"C": 0.9, "H": 0.18, "O": -1.17, "F": -0.67}, "charges_of_unlike_sites_e": {"C1": 0.94, "C2": -0.03, "C3": 0.0, "C4": 1.7, "C5": 0.5, "C6": 0.54, "C7": 1.89, "C8": 0.67, "C9": 1.89, "H1": 0.02, "H2": 0.04, "H3": 0.66, "H4": 0.05, "H5": 0.04, "H6": 0.05, "H7": 0.06, "H8": 0.13, "H9": 0.08, "H10": 0.65, "O1": -1.11, "O2": -1.22, "O3": -1.1, "O4": -1.24, "O5": -1.17}, "mean_basin_volumes_Å3": {"C": 5.8, "H": 5.5, "O": 15.1, "F": 14.9}}, "ground_state": {"method": "r²SCAN+rVV10", "program": "our DFT code", "energy_above_hull_meV_per_atom": 244, "magnetic_order": "none"}, "notes_on_the_results": {"notes": ["The basins leave out 6% of the cell, where the density is under 0.001 electrons per bohr³.", "The remaining notes are on the crystal's structure and ground state.", "Its volume ends 6% smaller than in the measured structure from which it began. The calculation leaves out thermal and zero-point expansion."]}, "run_times": {"this_property": ["Our DFT code, r²SCAN+rVV10 single point with Bader charges (60 atoms, 60 k-points): 46 s on 16 vCPUs (Intel Xeon)."]}}